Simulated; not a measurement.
{"formula": "CaWSbO6", "space_group": "C2/c", "property": "altermagnetism and spin splitting", "method": {"name": "r²SCAN+U (U = 3 eV on W)", "program": "dft", "known_error": "Its classing of a given order agreed with a second analysis for all 137 antiferromagnets in our tests, so it is as sure as the calculated order and structure."}, "notes": ["The values leave out spin–orbit coupling.", "The remaining notes are on the crystal's structure and ground state.", "The gap in r²SCAN+U may be too narrow, but a U on Mo or W can also open a gap in a crystal that is really a metal.", "The magnetic orders were compared without spin–orbit coupling, which is strong on W, and can change which is lowest.", "r²SCAN+U can choose the wrong magnetic order, or give one to a crystal that really has none.", "A U can give moments to a compound with one d electron that really has none, as it does the metal SrVO₃, and VO₂, whose ions really pair.", "With a U, an order of the d orbitals can distort a crystal far more than it really does."], "values": {"is_altermagnet": false, "largest_spin_moment_within_a_sphere_μB": 0.43}, "structure": {"cell": {"a": 5.225, "b": 9.323, "c": 9.883, "beta": 90.68}, "sites": [["Ca", "4a", 0, 0, 0], ["W", "4e", 0, 0.3355, 0.25], ["Sb", "4e", 0, 0.662, 0.25], ["O", "8f", 0.1256, 0.4966, 0.1405], ["O", "8f", 0.1848, 0.1818, 0.1416], ["O", "8f", 0.1886, 0.1883, 0.6435]], "relaxed_in": "r²SCAN+U (U = 3 eV on W)", "starting_structure": "a calculated one from the Alexandria database"}, "ground_state": {"method": "r²SCAN+U", "program": "dft", "energy_above_hull_meV_per_atom": 125, "magnetic_order": "antiferromagnetic"}, "notes_on_the_results": {"notes": ["In the calculated order, spins are parallel out to 5.23 Å, and opposed in all of the W–W pairs at 5.34 Å and in none at 5.79 Å. The real crystal's pattern can be another.", "It isn't an altermagnet, since a translation takes one spin's atoms to the other's, which makes the two spins' bands the same at every k-point. None of the orders that were searched is one.", "The remaining notes are on the crystal's structure and ground state.", "The crystal's relaxation began in space group P-31c with 18 atoms in the primitive cell, and didn't keep that symmetry."]}}